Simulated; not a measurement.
{"formula": "KSr2NbO5", "space_group": "Immm", "property": "Bader charges", "method": {"name": "r²SCAN, with Bader's analysis of the density", "program": "our DFT code", "known_error": "In our tests on over 100 crystals, our DFT code's and VASP's mean charges of an element differed by 0.01 e in the median, and by about 0.3 e at most, in perchlorates, where our DFT code's match a calculation with all the electrons."}, "notes": ["Sites are numbered by element in the order of the structure's list, and are given only where an element's atoms differ by 0.05 e or more.", "A Bader charge is not an oxidation state: in a salt it's usually smaller, and in an alloy it also counts how the atoms share the space.", "Our own script averages the atoms' charges, and gives any maximum of the density on a bond between two like atoms of a non-metal or metalloid to those atoms.", "The remaining notes are on the crystal's structure and ground state.", "In a wide-gap oxide of Ti, V, Nb, Ta, Mo or W, the gap in r²SCAN is typically 0 to 15% below the measured edge of absorption, by our tests."], "values": {"mean_charges_e": {"K": 0.85, "Sr": 1.58, "Nb": 2.83, "O": -1.37}, "charges_of_unlike_sites_e": {"O1": -1.32, "O2": -1.38}, "mean_basin_volumes_Å3": {"K": 20.0, "Sr": 17.3, "Nb": 8.9, "O": 15.8}}, "structure": {"cell": {"a": 4.005, "b": 6.181, "c": 11.518}, "sites": [["K", "2a", 0, 0, 0], ["Sr", "4j", 0.5, 0, 0.2778], ["Nb", "2c", 0.5, 0.5, 0], ["O", "2d", 0.5, 0, 0.5], ["O", "8l", 0, 0.218, 0.3718]], "relaxed_in": "r²SCAN", "starting_structure": "a calculated one from the Alexandria database"}, "ground_state": {"method": "r²SCAN", "program": "our DFT code", "energy_above_hull_meV_per_atom": 15, "magnetic_order": "none"}, "run_times": {"this_property": ["Our DFT code, r²SCAN single point with Bader charges (9 atoms, 300 k-points): 18 s on 4 vCPUs (Intel Xeon)."]}}